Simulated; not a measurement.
{"formula": "MgZn3O4", "space_group": "Cm", "property": "point defect", "of": {"defect": "N on O's site", "site": ["O", "2a", 0.3064, 0, 0.3042]}, "method": {"name": "r²SCAN supercell at one k-point, searched from several starting structures in PBEsol, relaxed in VASP, given its energies by single points in our DFT code, corrected for its size, and set against HSE06's band edges", "program": "VASP 6.6.1 for the supercells' structures, with our DFT code for their energies, our DFT code for the band edges and the permittivity, our DFT code for the search for higher spins, and pydefect 0.10.1 for the correction", "known_error": "Twenty-four acceptors' levels were 0.26 eV from measured ones on average, and mostly too deep; formation energies were 0.5 eV off for Schottky and Frenkel pairs, nearly all in halides, and a like calculation of neutral oxygen vacancies was 0.8 eV off. All those tests but the oxygen vacancies' had VASP's energies for the supercells, and not our DFT code's. For those energies the cells weren't relaxed again in our DFT code, which would usually change the energies only slightly. A capture's relaxation and emission peak are more sensitive to that."}, "notes": ["N₂ and O₂ are taken as no richer than at 1000 K and 1 bar, and all else is at 0 K.", "The remaining notes are on the crystal's structure and ground state.", "The gap of an oxide of Zn, Cd, In or tetravalent Sn in r²SCAN is often half the real one."], "structure": {"cell": {"a": 11.784, "b": 3.25, "c": 5.609, "beta": 118.43}, "sites": [["Mg", "2a", 0, 0, 0], ["Zn", "2a", 0.2474, 0, 0.9094], ["Zn", "2a", 0.4985, 0, 0.495], ["Zn", "2a", 0.7481, 0, 0.4147], ["O", "2a", 0.0565, 0, 0.7219], ["O", "2a", 0.3064, 0, 0.3042], ["O", "2a", 0.5571, 0, 0.2204], ["O", "2a", 0.8096, 0, 0.8084]], "relaxed_in": "r²SCAN", "starting_structure": "a calculated one from the Materials Project"}, "values": {"host_band_gap_eV": 3.08, "stable_charges": null, "transition_levels": [{"charges": "+3/+1", "above_valence_band_eV": null, "below_conduction_band_eV": null}, {"charges": "+1/0", "above_valence_band_eV": null, "below_conduction_band_eV": null}, {"charges": "0/-1", "above_valence_band_eV": 1.84, "below_conduction_band_eV": 1.24}], "formation_energy_with_fermi_level_at_valence_band_top_eV": {"+3": null, "+2": null, "+1": null, "0": 2.5, "-1": 4.34}, "formation_energy_with_fermi_level_in_mid_gap_eV": 2.5, "growth_for_these_energies": {"favours_the_defect": "most", "chemical_potentials_from_elements_at_0_K_eV": {"N": -1.03, "O": -3.27}, "in_equilibrium_with": ["the phases into which the crystal would decompose, in its place", "N₂ gas at 1000 K and 1 bar", "elemental Zn", "solid MgO from the Materials Project"]}, "unpaired_electrons": {"+3": null, "+1": null, "0": 1, "-1": 0}, "capture_of_a_carrier": {"charge_before": -1, "captures": "hole", "zero_phonon_line_eV": 1.84, "relaxation_energy_eV": null, "mean_phonon_energy_meV": null, "huang_rhys_factor": null, "classical_barrier_to_nonradiative_capture_eV": null, "emission_peak_if_radiative_eV": null, "emission_width_at_300_K_eV": null}}, "ground_state": {"method": "r²SCAN", "program": "our DFT code", "energy_above_hull_meV_per_atom": 25, "magnetic_order": "none"}, "notes_on_the_results": {"notes": ["Charges from +3 to −1 were calculated, in a supercell of 72 atoms whose images lie 9.8 Å apart. There, at one mean-value k-point, away from Γ, VASP relaxed 16 defect structures with PBEsol, and then, with r²SCAN, the best at each charge that the defect held. A relaxation stops, often at its first step in the second functional, once it is predicted to gain under 4 meV more in the first or 8 meV in the second, and that gain is counted. One that runs out of steps may have up to 50 meV left. The size correction (after Kumagai and Oba) uses a static permittivity of 7.6 to 8.6 by axis. Of three sites it is on the one that is lowest at a charge of −1, by 0.36 and 0.79 eV in PBEsol. Its other charges were started only there, and on another site its levels may differ. Of the four sites that O has, only three were calculated.", "Aligned by the mean electrostatic potential, HSE06's valence-band top lies 0.92 eV below r²SCAN's, and its conduction-band bottom 0.34 eV above r²SCAN's, whose gap is 1.81 eV with the supercell's settings. Unless it is said below, a deep level stays put while those edges move, so its depth changes by that edge's shift.", "The formation energies and levels are from single points in our DFT code with r²SCAN, at the same k-point, on the structures that VASP relaxed: the perfect cell's and the defect's at charges of +3, +2, +1, 0 and −1, and also as the trapped hole distorts it. The elements' energies are our DFT code's too, as the chemical potentials are. The structures, the spins, the orbitals that decide which states count and the relaxation that follows a capture are VASP's. So are r²SCAN's own gap and band edges above.", "At a charge of −1, it has 4 Zn at 1.91 Å, where O had 4 Zn at 1.98 Å. At a charge of 0, with one unpaired electron and 50% of the atoms' spin on one N, it has 4 Zn at 1.97 Å, where O had 4 Zn at 1.98 Å. At a charge of +1, with two unpaired electrons and 37% of the atoms' spin on one N, it has 4 Zn at 1.97 to 2.00 Å, where O had 4 Zn at 1.98 Å. At a charge of +3, with two unpaired electrons and 80% of the atoms' spin on one N and one O, it has 1 O at 1.27 Å and 1 Zn at 2.03 Å, where O had 4 Zn at 1.98 Å (of which 3 Zn are now 2.35 to 3.51 Å away), and lies 1.1 Å off the site, and one O atom has moved 0.9 Å towards the defect's site.", "These energies put the crystal 25 meV per atom above its competing phases of other formulas, which is within the functional's error, so it is taken as level with them, which narrows the chemical potentials' range or fixes them.", "Where a closed shell's last filled and first empty orbitals lay close in energy and were at least partly localised, our DFT code relaxed it in r²SCAN both without spin and as a triplet. For the charge of +3, where they lay 0.24 eV apart, the triplet was then relaxed in VASP too, and there it lies 0.62 eV lower than the closed shell, and so takes its place. No state with opposed spins and no net moment was sought.", "At a charge of −1 the defect can capture a hole from the valence-band top, which frees 1.84 eV. The energy that the atoms then give to phonons is uncertain, since before they move the captured carrier may lie partly in a band, so it isn't given, and nor is what follows from it. Any error in HSE06's gap passes into these energies.", "This method gives each carrier all of its band edge's move from r²SCAN to HSE06, or none of it, though a carrier may really take a part. Carriers that several atoms near the defect share are given none, which may leave the calculated state too low at a charge of +3, +1 and 0. So the energy at a charge of +1 turns on that, and isn't settled. That leaves the list of stable charges and the levels (+3/+1) and (+1/0) unsettled.", "The size correction reaches 2.0 eV, so the energy at a charge of +3 is less sure. Each charge's spin was chosen in PBEsol, unless a triplet was run as above, and at a k-point that splits degenerate levels, so a higher one may be the true one. Only the nearest neighbours are listed, so longer bonds may be left out. HSE06 often makes so wide a gap too narrow, by a few tenths of an eV or, in the widest, by over 2 eV, so levels may lie further from one edge or both than is given, and one just inside the true gap may be missed. The edges' error also passes into the formation energies of charged states, and of those with a shallow or localised carrier.", "With two or more holes, this defect may have a lower structure than the search found, since the atoms around it can then bond or move in more ways than were tried. So the values that this is likeliest to change aren't given, and the others are for the structures that were found."]}, "run_times": {"this_property": ["Our DFT code, r²SCAN single point, 8 runs: from 5 s (8 atoms, 96 k-points) to 87 s (72 atoms, 1 k-point, spin-polarised) on 4 vCPUs, summing to 5.8 min.", "Our DFT code, HSE06 single point with band energies (8 atoms, 108 k-points, bands at 1 k-point): 26 s on 16 vCPUs (AMD EPYC).", "Our DFT code, r²SCAN single point with band energies, 2 runs (8 atoms, 225 k-points): 7 s (bands at 4 k-points) and 19 s (bands at 19 k-points) on 4 vCPUs (Intel Xeon).", "Our DFT code, r²SCAN DFPT Γ-point phonons, permittivity and Born charges with their ground state (8 atoms, 160 k-points, further k-points of its own for the field's response): 1.8 min on 4 vCPUs (AMD EPYC 9R45).", "pydefect, finite-size charge corrections, 27 runs: 2 to 7 s each on 4 vCPUs, summing to 83 s.", "Our DFT code, r²SCAN relaxation of a supercell's atoms, to compare its spins, 2 runs (72 atoms, 1 k-point): 87 s (2 steps) and 3.1 min (spin-polarised, 4 steps) on 4 vCPUs (Intel Xeon).", "Its runs, timed or not, include those on the perfect crystal, and any on an element, but not those behind its hull of competing phases."]}}